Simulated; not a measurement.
{"formula": "Fe2B", "space_group": "Fddd", "property": "surface energy and work function", "of": {"face": "(0 1 0)", "termination": "Fe, with Fe2B2 at 0.61 Å beneath it as cut"}, "method": {"name": "r²SCAN on a slab", "program": "dft", "known_error": "In our r²SCAN tests on four faces of Fe and Ni, work functions were 0.25 to 1.0 eV too low, and Fe's mean surface energy matched measurement; other magnets' are untested."}, "notes": ["The slab was started in the crystal's magnetic order, and no other was tried at the face.", "The surface stress is rough: in our test on one face of a metal, it went from 0.8 to 1.9 N/m with the mesh and the thickness.", "The moments are sizes, for each element's outermost atoms, however deep those lie. Each is within a sphere whose radius is about 0.4 of its atom's shortest bond, so a change in that bond at the face changes the value by that alone.", "The cut breaks 52.8 Fe–Fe (2.41 to 2.71 Å), 26.4 Fe–B (2.18 Å) and 6.6 B–B (2.09 Å) bonds per nm², for the two new faces together.", "The slab is bare and stoichiometric. A learned potential (PET-OMat) chose its cut and starting positions, from which r²SCAN relaxed it. A reconstruction may have been missed, and no other thickness was tried.", "The remaining notes are on the crystal's structure and ground state.", "r²SCAN puts the magnetic metals Cr, Fe and Co too low in energy beside many of their compounds, so one that has been made can seem unstable, most of all where that element is among its competing phases.", "r²SCAN can give a metal moments that are too large, or that the real one lacks, and can choose the wrong order."], "values": {"surface_energy_J_per_m2": 2.6, "work_function_eV": 4.0, "tensile_surface_stress_averaged_over_directions_N_per_m": 2.6, "outer_atoms_move_out_from_slab_middle_A": {"Fe": -0.07}, "moment_within_spheres_of_topmost_atoms_μB": {"Fe": 2.92}, "their_moment_within_spheres_in_the_crystal_μB": {"Fe": 2.49}}, "measured": ["Measured on Fe2B (I4/mcm): work function 3.3 eV."], "structure": {"origin_choice": 2, "cell": {"a": 4.178, "b": 7.263, "c": 14.507}, "sites": [["Fe", "16f", 0.125, 0.2912, 0.125], ["Fe", "16g", 0.125, 0.125, 0.5418], ["B", "16g", 0.125, 0.125, -0.0001]], "relaxed_in": "r²SCAN", "starting_structure": "a calculated one from the Alexandria database", "slab": {"atoms": 36, "thickness_A": 10.9, "surface_cell": {"a": 4.18, "b": 7.55, "gamma": 73.9}}}, "ground_state": {"method": "r²SCAN", "program": "dft", "energy_above_hull_meV_per_atom": 6, "magnetic_order": "ferromagnetic"}, "notes_on_the_results": {"notes": ["The remaining notes are on the crystal's structure and ground state.", "The crystal lies 6 meV per atom above another structure of this formula, a measured one (COD 1511153) in space group I4/mcm."]}, "run_times": {"this_property": ["The learned potential PET-OMat, first guess at the structure, which DFT may not use (12 atoms): 10 s on 4 vCPUs (AMD EPYC).", "The learned potential PET-OMat, screening and relaxations of candidate slabs, 5 runs: from 47 s (at most 96 atoms, 1 face) to 3.0 min (at most 96 atoms, 13 faces) on 16 vCPUs, summing to 6.7 min.", "r²SCAN relaxation in a fixed cell, 3 runs (spin-polarised, cell with vacuum): from 56 s (24 atoms, 81 k-points, 4 steps) to 1.8 min (36 atoms, 45 k-points, 6 steps) on 16 vCPUs (AMD EPYC), summing to 4.5 min.", "r²SCAN single point, 6 runs (spin-polarised): from 43 s (12 atoms, 1,521 k-points) to 2.2 min (36 atoms, 104 k-points, cell with vacuum) on 16 vCPUs (AMD EPYC), summing to 10 min.", "Together these used 5.7 vCPU-hours.", "These runs were for 3 cuts of its faces together."]}}